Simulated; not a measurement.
{"formula": "RhS2O6F2", "space_group": "P-1", "property": "one free layer's structure and bands, and the energy to peel it off the crystal", "method": {"name": "r²SCAN+rVV10, with HSE06 for the gap that is marked so", "program": "dft", "known_error": "Layers with moments or a Hubbard U are all but untested against measurement, and in our tests of r²SCAN+rVV10 on others its exfoliation energies lay within the wide scatter of measurements for three crystals and 35% under the one measurement for a fourth, the gaps of 11 monolayers were on average a fifth narrower than tunnelling spectra give on a substrate (which itself narrows them), and the ionisation energies of three dichalcogenides were within 0.15 eV of the usual values on a substrate, so that with the narrow gaps their affinities came out 0.4 to 0.6 eV too large, while wide-gap BN's ionisation energy was 1.5 eV too small. Those tests were all without HSE06."}, "notes": ["The gap is called direct or indirect in the zone of the layer's magnetic cell.", "Here k is in the reciprocal vectors of the layer's cell.", "The layer's values leave out spin–orbit coupling.", "The free layer keeps the order of spins that it has within the crystal, and no other was tried.", "The shortest contact between the crystal's layers is F–F.", "The layer was relaxed with about 14 Å of vacuum between its images, keeping its symmetry, and wasn't tested for distortions or unstable vibrations. Its cell is converged to about 0.3% by its stress, with any steps made between relaxations in fixed cells.", "The space group and the ground state are the bulk crystal's, as are the sizes of the errors in the later notes, though their warnings about the method hold for the layer too.", "The remaining notes are on the crystal's structure and ground state.", "Without a U, the gap in r²SCAN+rVV10 of a compound with moments on an open d shell can be several times too narrow.", "r²SCAN+rVV10 can choose the wrong magnetic order, or give one to a crystal that really has none."], "caution": "Some of these results are doubtful; see the notes after them.", "structure": {"free_layer": {"layer_group_in_its_standard_setting": "p-1", "cell": {"a": 5.003, "b": 8.395, "gamma": 92.25}, "columns": ["element", "x", "y", "height_Å", "moment_within_its_sphere_μB"], "atoms": [["Rh", 0.0, 0.0, 0.0, 0.71], ["Rh", 0.5, 0.5, 0.0, -0.71], ["S", 0.4729, 0.1714, -1.643, 0.0], ["S", 0.9729, 0.6714, -1.643, 0.0], ["S", 0.0271, 0.3286, 1.643, 0.0], ["S", 0.5271, 0.8286, 1.643, 0.0], ["O", 0.1173, 0.5295, -1.426, -0.03], ["O", 0.6173, 0.0295, -1.426, 0.03], ["O", 0.1912, 0.1652, -1.247, 0.0], ["O", 0.6912, 0.6652, -1.247, 0.0], ["O", 0.1165, 0.8185, -1.241, 0.0], ["O", 0.6165, 0.3185, -1.241, 0.0], ["O", 0.3835, 0.6815, 1.241, 0.0], ["O", 0.8835, 0.1815, 1.241, 0.0], ["O", 0.3088, 0.3348, 1.247, 0.0], ["O", 0.8088, 0.8348, 1.247, 0.0], ["O", 0.3827, 0.9705, 1.426, 0.03], ["O", 0.8827, 0.4705, 1.426, -0.03], ["F", 0.4558, 0.1894, -3.189, 0.0], ["F", 0.9558, 0.6894, -3.189, 0.0], ["F", 0.0442, 0.3106, 3.189, 0.0], ["F", 0.5442, 0.8106, 3.189, 0.0]], "relaxed_in": "r²SCAN+rVV10"}, "bulk_crystal": {"cell": {"a": 4.813, "b": 4.977, "c": 6.914, "alpha": 92.56, "beta": 90.91, "gamma": 118.11}, "sites": [["Rh", "1a", 0, 0, 0], ["S", "2i", 0.3414, 0.6764, 0.7635], ["O", "2i", 0.0557, 0.6893, 0.8179], ["O", "2i", 0.34, 0.3943, 0.7989], ["O", "2i", 0.3688, 0.0438, 0.1801], ["F", "2i", 0.3284, 0.6851, 0.5387]], "relaxed_in": "r²SCAN+rVV10", "starting_structure": "a calculated one from the Alexandria database"}}, "values": {"exfoliation_energy_meV_per_Å2": 12.2, "exfoliation_energy_meV_per_atom": 23, "layer_band_gap_eV": 1.64, "layer_gap_is_direct": null, "layer_least_direct_gap_eV": 1.68, "layer_least_direct_gap_at": "k = (0.5, −0.5)", "layer_band_gap_hse06_eV": 3.45, "layer_ionisation_energy_eV": 6.21, "layer_electron_affinity_eV": 4.57, "layer_magnetic_order": "antiferromagnetic", "layer_thickness_between_outermost_nuclei_Å": 6.38, "layer_strain_when_freed_percent": {"least": -0.7, "greatest": 0.0}, "layer_spacing_in_the_crystal_Å": 6.9, "shortest_contact_between_layers_Å": 2.84}, "ground_state": {"method": "r²SCAN+rVV10", "program": "dft", "energy_above_hull_meV_per_atom": 46, "magnetic_order": "antiferromagnetic", "kind_of_order_is_decided_in_this_method": false}, "notes_on_the_results": {"notes": ["The layer's gap comes out indirect, with its valence top at k = (0.5, −0.5) and its conduction bottom at k = (0, 0.5), but by under 0.1 eV, too little for the method to settle.", "In HSE06, by the DFT code, at the same positions and without spin–orbit coupling, the layer's gap is 3.45 eV. The crystal's gap in HSE06 is 3.38 eV.", "The cell given is the layer's magnetic one, with 2 times the area of its chemical cell.", "The remaining notes are on the crystal's structure and ground state.", "The crystal's relaxation began in space group P-3 with 11 atoms in the primitive cell, and didn't keep that symmetry.", "The magnetic order is undecided, since the lowest states are too close to rank with confidence.", "The ground state leaves out spin–orbit coupling, which is strong on Rh, and can change or remove the moments, and with them the order and any gap."]}, "run_times": {"this_property": ["r²SCAN+rVV10 single point, 7 runs (22 atoms, spin-polarised): from 8 s (60 k-points) to 13 s (15 k-points, cell with vacuum) on 16 vCPUs, summing to 79 s.", "r²SCAN+rVV10 relaxation in a fixed cell, 5 runs (22 atoms, 15 k-points, spin-polarised, cell with vacuum): from 15 s (7 steps) to 23 s (8 steps) on 16 vCPUs (AMD EPYC), summing to 91 s.", "r²SCAN+rVV10 single point with band energies, 2 runs (22 atoms, 15 k-points, spin-polarised, cell with vacuum): 25 s (bands at 28 k-points) and 34 s (bands at 54 k-points) on 16 vCPUs (AMD EPYC).", "HSE06 single point with band energies (22 atoms, 8 k-points, bands at 1 k-point, spin-polarised, cell with vacuum): 32 s on 32 vCPUs (AMD EPYC).", "HSE06 single point with band energies (22 atoms, 24 k-points, bands at 4 k-points, spin-polarised): 43 s on 16 vCPUs (AMD EPYC).", "Together these used 90 vCPU-minutes."]}}